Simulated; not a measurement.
{"series": "Exchange of hydroxide, oxide or water for Cl⁻, and a proton, to give Hf(IV) with 4 × chloride, at a net charge of q", "what_changes": "the net charge q, by protons", "about": "These values are gathered from the members' own records, and the series may have further members that aren't given here. A pair of members is compared in the methods that have both. The methods disagree on it if two put it in opposite orders, each by more than any stated margin, and it's otherwise too close to tell if one is within that margin. Signs are counted likewise. A percentage is null where the mean size is within the margin. Agreement between methods doesn't show that they're right.", "quantities": [{"quantity": "log₁₀ K of exchange, with 12 outer waters", "methods_and_checks": ["Single points in def2-TZVPD and SMD water, with any CCSD(T) in a local approximation (DLPNO) and near its basis limit, on B3LYP-D4's structures and vibrations of the lowest forms that a learned potential proposed, at 25 °C. Any CCSD(T) has ωB97M-V's outer waters. All methods share their arrangements, which scatter by about 6 kJ/mol a solute, so small differences between members may be chance. We found too few measured constants of this sort to check it. As a rough guide, this is the check of our binding constants. Against 553 binding constants that were measured, or follow from measured constants, ωB97M-V's values with 12 outer waters were 2.5 powers of ten off on average (50% of their mean size), with a mean error of +1.8."], "members": [{"member": "q = 0", "note": "[HfCl₃(OH)(H₂O)₂] + Cl⁻ + H⁺ ⇌ [HfCl₄(H₂O)₂] + H₂O.", "ωB97M-V": -2.0, "PBE0-D3(BJ)": -2.4, "r²SCAN-D4": -3.7, "CCSD(T)": -0.6}, {"member": "q = −2", "note": "[HfCl₃(OH)₃]²⁻ + Cl⁻ + H⁺ ⇌ [HfCl₄(OH)₂]²⁻ + H₂O.", "ωB97M-V": 1.3, "PBE0-D3(BJ)": 0.6, "r²SCAN-D4": -1.2, "CCSD(T)": 2.6}], "agreement": {"margin": 0.5, "all methods": {"on_each_member's_sign": {"agree": 1, "disagree": 1}, "on_each_pair's_order": {"agree": 1, "disagree": 0}}, "PBE0-D3(BJ) against ωB97M-V": {"on_each_member's_sign": {"agree": 2, "disagree": 0}, "on_each_pair's_order": {"agree": 1, "disagree": 0}, "mean_difference": -0.55, "mean_absolute_difference_as_percent_of_the_mean_size": 33.3, "mean_absolute_difference_in_changes_between_members_as_percent_of_their_mean_size": 9.1}, "r²SCAN-D4 against ωB97M-V": {"on_each_member's_sign": {"agree": 1, "disagree": 1}, "on_each_pair's_order": {"agree": 1, "disagree": 0}, "mean_difference": -2.1, "mean_absolute_difference_as_percent_of_the_mean_size": 127.3, "mean_absolute_difference_in_changes_between_members_as_percent_of_their_mean_size": 24.2}, "CCSD(T) against ωB97M-V": {"on_each_member's_sign": {"agree": 2, "disagree": 0}, "on_each_pair's_order": {"agree": 1, "disagree": 0}, "mean_difference": 1.35, "mean_absolute_difference_as_percent_of_the_mean_size": 81.8, "mean_absolute_difference_in_changes_between_members_as_percent_of_their_mean_size": 3.0}}}, {"quantity": "log₁₀ K of exchange, with no outer waters", "methods_and_checks": ["Single points in def2-TZVPD and SMD water, with any CCSD(T) in a local approximation (DLPNO) and near its basis limit, on B3LYP-D4's structures and vibrations of the lowest forms that a learned potential proposed, at 25 °C. Each species' form was chosen by ωB97M-V, allowing for outer waters, and so needn't be its lowest without them, or in another method. We found too few measured constants of this sort to check it. As a rough guide, this is the check of our binding constants. Against 553 binding constants that were measured, or follow from measured constants, ωB97M-V's values with no outer waters were 9.3 powers of ten off on average (185% of their mean size), with a mean error of +9.3."], "members": [{"member": "q = 0", "note": "[HfCl₃(OH)(H₂O)₂] + Cl⁻ + H⁺ ⇌ [HfCl₄(H₂O)₂] + H₂O.", "ωB97M-V": 2.3, "PBE0-D3(BJ)": 6.0, "r²SCAN-D4": 4.6, "LC-ωPBE-D3(BJ)": 5.7, "CCSD(T)": 5.3}, {"member": "q = −2", "note": "[HfCl₃(OH)₃]²⁻ + Cl⁻ + H⁺ ⇌ [HfCl₄(OH)₂]²⁻ + H₂O.", "ωB97M-V": 8.1, "PBE0-D3(BJ)": 11.4, "r²SCAN-D4": 9.9, "LC-ωPBE-D3(BJ)": 11.5, "CCSD(T)": 11.0}], "agreement": {"margin": 0.5, "all methods": {"on_each_member's_sign": {"agree": 2, "disagree": 0}, "on_each_pair's_order": {"agree": 1, "disagree": 0}}, "PBE0-D3(BJ) against ωB97M-V": {"on_each_member's_sign": {"agree": 2, "disagree": 0}, "on_each_pair's_order": {"agree": 1, "disagree": 0}, "mean_difference": 3.5, "mean_absolute_difference_as_percent_of_the_mean_size": 67.3, "mean_absolute_difference_in_changes_between_members_as_percent_of_their_mean_size": 6.9}, "r²SCAN-D4 against ωB97M-V": {"on_each_member's_sign": {"agree": 2, "disagree": 0}, "on_each_pair's_order": {"agree": 1, "disagree": 0}, "mean_difference": 2.05, "mean_absolute_difference_as_percent_of_the_mean_size": 39.4, "mean_absolute_difference_in_changes_between_members_as_percent_of_their_mean_size": 8.6}, "LC-ωPBE-D3(BJ) against ωB97M-V": {"on_each_member's_sign": {"agree": 2, "disagree": 0}, "on_each_pair's_order": {"agree": 1, "disagree": 0}, "mean_difference": 3.4, "mean_absolute_difference_as_percent_of_the_mean_size": 65.4, "mean_absolute_difference_in_changes_between_members_as_percent_of_their_mean_size": 0.0}, "CCSD(T) against ωB97M-V": {"on_each_member's_sign": {"agree": 2, "disagree": 0}, "on_each_pair's_order": {"agree": 1, "disagree": 0}, "mean_difference": 2.95, "mean_absolute_difference_as_percent_of_the_mean_size": 56.7, "mean_absolute_difference_in_changes_between_members_as_percent_of_their_mean_size": 1.7}}}, {"quantity": "the product's shortest bond from the centre to that ligand, in Å", "methods_and_checks": ["B3LYP-D4 in C-PCM water, with no outer waters. Each species' form was chosen by ωB97M-V, allowing for outer waters, and so needn't be its lowest without them, or in another method."], "members": [{"member": "q = 0", "note": "In [HfCl₄(H₂O)₂].", "B3LYP-D4": 2.414}, {"member": "q = −2", "note": "In [HfCl₄(OH)₂]²⁻.", "B3LYP-D4": 2.549}]}]}